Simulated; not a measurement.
{"formula": "FrGdCdTe3", "space_group": "Cmcm", "property": "refractive index and optical absorption", "method": {"name": "r²SCAN+rVV10 by independent particles, moved to HSE06's gap, without excitons, local fields, phonons or spin–orbit coupling", "program": "dft", "known_error": "We have no test on magnets, and in our tests on 54 other crystals with direct gaps over 1.2 eV, it missed the refractive index measured below the gap by 3% on average."}, "notes": ["In a magnet one shift for all transitions is crude, and those within an ion's own shell, which colour many such crystals, are missing. If p, d or f levels of Te form a band edge, spin–orbit coupling mixes them, which can brighten a weak or forbidden transition, though not one that parity forbids, and can shrink the spread between polarisations. r²SCAN+rVV10 misplaces the f levels of Gd, so the transitions from or to them are unreliable.", "The onsets share the error of HSE06's gap. In our tests on 150 semiconductors to which it gave 1 to 4 eV, HSE06 missed the measured gap by 0.3 eV on average, and was up to about 1 eV too narrow in ionic ones.", "The remaining notes are on the crystal's structure and ground state.", "Nearly all the compounds of Fr from which the hull is built are copies of like elements' compounds, so a missing competing phase is likelier than usual.", "The gap in r²SCAN+rVV10 is typically 20 to 30% too narrow, by our tests.", "With spin–orbit coupling a gap in r²SCAN+rVV10 is usually too narrow, so it needn't be nearer the real one than the gap without.", "r²SCAN+rVV10 can choose the wrong magnetic order, or give one to a crystal that really has none."], "caution": "Some of these results are doubtful; see the notes after them.", "structure": {"cell": {"a": 4.527, "b": 17.049, "c": 11.861}, "sites": [["Fr", "4c", 0, 0.2529, 0.25], ["Gd", "4a", 0, 0, 0], ["Cd", "4c", 0, 0.541, 0.25], ["Te", "4c", 0, 0.938, 0.25], ["Te", "8f", 0, 0.3767, 0.5464]], "relaxed_in": "r²SCAN+rVV10", "starting_structure": "a guess, made by putting other elements into another crystal's structure, with its cell estimated from like compounds, by learned potentials and a fit to DFT's volumes"}, "values": {"refractive_index_at_long_wavelengths": 2.53, "electronic_permittivity": 6.4, "refractive_index_at_589_nm": 2.81, "refractive_index_at_589_nm_by_polarisation": {"along a": 2.89, "along b": 2.65, "along c": 2.89}, "birefringence_at_long_wavelengths": 0.155, "birefringence_at_589_nm": 0.241, "abbe_number": null, "onset_of_direct_absorption_at_1_per_μm_eV": 2.44, "onset_above_band_gap_eV": 0.18, "onset_of_direct_absorption_at_10_per_μm_eV": 2.91, "direct_absorption_at_589_nm_per_μm": 0, "efficiency_of_an_ideal_solar_cell_0.5_μm_thick_by_direct_absorption_percent": 12.7}, "ground_state": {"method": "r²SCAN+rVV10", "program": "dft", "energy_above_hull_meV_per_atom": 0, "magnetic_order": "antiferromagnetic"}, "notes_on_the_results": {"notes": ["Every transition is moved up by 0.42 eV, which makes the least direct gap 2.27 eV, as in HSE06. That is also its band gap, to within 0.02 eV.", "The transition across r²SCAN+rVV10's least direct gap is forbidden or nearly so: its Kane energy 2|p|²/m is under 0.01 eV. The first transition at that point whose mean Kane energy is 1 eV or more lies 0.35 eV higher.", "Some polarisation reaches 1 per μm at 2.42 eV, and at 2.58 eV all of them do, a spread of 0.16 eV. By axis, it is first reached at 2.42 eV along a, 2.58 eV along b and 2.46 eV along c.", "Up to 9 eV, the mean ε₂, smoothed by 0.1 eV, has peaks of 8.6 at 3.8 eV and 8.5 at 4.4 eV.", "The mean index rises by 0.3568 from 656 to 486 nm, for an Abbe number of 5.1, which doesn't count, since the crystal absorbs at or near those wavelengths.", "Sunlight (AM1.5G) offers 9.6 mA/cm² above the band gap of 2.26 eV, of which a film 500 nm thick on a mirror, with no reflection at its front, absorbs 7.1. With only the radiative loss of a perfect absorber with that gap, a film's efficiency would be 12.7%.", "Spin–orbit coupling, which is left out, narrows the band gap by an estimated 0.38 eV, and may move the onsets by as much. The absorption at 589 nm could then be much stronger. A solar cell's efficiency could be far from this one.", "The remaining notes are on the crystal's structure and ground state.", "The ground state's band edges weren't searched for again with spin–orbit coupling, so its gap with that may be too wide."]}, "run_times": {"this_property": ["HSE06 single point with band energies (24 atoms, 4 k-points, bands at 3 k-points, spin-polarised): 43 s on 32 vCPUs (Intel Xeon).", "PBEsol+U single point (24 atoms, 4 k-points, spin-polarised): 1.9 min on 4 vCPUs (Intel Xeon).", "HSE06 single point (24 atoms, 4 k-points, spin-polarised): 26 s on 32 vCPUs (Intel Xeon).", "r²SCAN+rVV10 single point with independent-particle optics, 2 runs (24 atoms, 48 k-points, spin-polarised): 6.0 min (1 k-point for the optics, 99 empty bands) and 2.3 h (201 empty bands, k·p interpolation between the k-points) on 16 vCPUs (Intel Xeon).", "Together these used 40 vCPU-hours."]}}